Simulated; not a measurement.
{"formula": "Mg4Ag", "space_group": "I4/m", "property": "orbital make-up of the electronic states", "method": {"name": "r²SCAN, with Löwdin's projections of the states", "program": "our DFT code", "known_error": "In our tests on 61 crystals, our DFT code and VASP agreed within 0.05 eV on a centre and 1 point on a share nine times in ten, but another choice of orbitals often changes a share by 10 to 60% of itself, and typically moves a centre by 0.1 eV, or by 0.3 for an early metal's d and 0.7 for a metal's p."}, "notes": ["Our DFT code projects the states on free atoms' orbitals, made orthogonal by Löwdin's method, and our own script averages over energy, so counts and shares are approximate.", "A shell's centre is the mean energy of the middle 80% of its filled states, over all its element's atoms, and its marks are the means around their 10% and 90% points. Its count includes its share of the bonds, so a formally empty shell has one too.", "Energies are from the Fermi level, and states are counted down to −12 eV. A shell may have gaps between its marks, so its centre is a mean and needn't be a level. Weight in a distant band can pull a mark far out, and the centre too.", "Densities of states are of both spins, and are converged to about 5%, except beside narrow peaks and in dips. Those at the Fermi level are averaged over about 0.1 eV, so beside a steep edge they take in its tail."], "caution": "Some of these results are doubtful; see the notes after them.", "values": {"filled_shells": {"Ag 4d": {"electrons_per_atom": 9.9, "centre_eV": -5.64, "lower_mark_eV": -6.1, "upper_mark_eV": -5.1}}, "states_at_the_fermi_level_per_eV_per_atom": 0.29, "mean_states_per_eV_per_atom_in_ranges_from_the_fermi_level": {"−1.5 to 0 eV": 0.31, "−0.3 to 0 eV": 0.28, "0 to 0.3 eV": 0.32, "0 to 1.5 eV": 0.38}, "shares_at_the_fermi_level_percent": {"Ag 4d": 2, "the rest": 98}, "states_at_the_fermi_level_per_eV_per_atom_of_its_element": {"Ag 4d": 0.026}}, "structure": {"cell": {"a": 7.848, "c": 3.341}, "sites": [["Mg", "8h", 0.219, 0.4156, 0], ["Ag", "2a", 0, 0, 0]], "relaxed_in": "r²SCAN", "starting_structure": "a calculated one from the Alexandria database"}, "ground_state": {"method": "r²SCAN", "program": "our DFT code", "energy_above_hull_meV_per_atom": 34, "magnetic_order": "none"}, "notes_on_the_results": {"notes": ["Within 1.5 eV of the Fermi level the density of states, per eV and atom and averaged over about 0.1 eV, is highest (0.44) at +1.35 eV. Within 1.5 eV of the Fermi level it is lowest (0.26) at −0.85 eV.", "The rest of the states lies in shells that aren't named, such as most elements' outer s, or in no orbital, as between the atoms. At the Fermi level it is so large that the named shells are a poor description. Most metals' empty p shells aren't projected on, so their neighbours' counts and shares take in part of that weight."]}, "run_times": {"this_property": ["Our DFT code, r²SCAN single point with density of states (5 atoms, 12×12×12 k-mesh, 21×21×21 k-mesh for the density of states): 26 s on 16 vCPUs (AMD EPYC)."]}}